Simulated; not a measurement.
{"formula": "IrVO5", "space_group": "C2/c", "property": "relaxed structure and formation energy", "method": {"name": "r²SCAN", "program": "our DFT code", "known_error": "On oxides and halides in our tests, it missed measured formation enthalpies by 0.07 eV per atom and volumes by 1% on average. Its competing phases and elements may have used any of our builds. Put on one zero, their energies agreed within 0.13 meV per atom in nine of ten, but about one magnetic run in fifty ended in another state."}, "notes": ["A learned potential took the relaxation's first steps, and DFT finished it. No distortion of lower symmetry was looked for, except any that an order of spins or orbitals brings, so the crystal may be unstable against one.", "The values with spin–orbit coupling rest on a further run, with no atom moved and the spins started along c. All the others leave it out. In our tests on six compounds, our DFT code and VASP differed by 0.01 eV per atom on average in the coupling's effect on the formation energy.", "The hull is built from a list of measured and predicted phases of these elements, in the same method. Most of those were relaxed by a learned potential and then loosely by DFT, which in a few left the potential's cell as it was.", "In our tests the cohesive energies of 22 transition metals missed by 0.4 eV per atom on average, and a compound carries its elements' errors in proportion.", "A label such as O1 counts that element's sites, in the structure's order.", "The formation energy is relative to fcc Ir, bcc V and O₂ molecules.", "Our list of phases has no other structure of this formula, so none was compared.", "Without a U, r²SCAN can turn an insulating oxide or halide with moments into a metal.", "r²SCAN can give a metal moments that are too large, or that the real one lacks, and can choose the wrong order."], "caution": "Some of these results are doubtful; see the notes after them.", "values": {"formation_energy_eV_per_atom": -1.583, "energy_above_hull_meV_per_atom": 65, "cohesive_energy_eV_per_atom": 5.3, "band_gap_eV": 0.0, "states_at_fermi_level_per_eV_per_atom": 0.11, "unenhanced_sommerfeld_coefficient_mJ_per_K2_per_mol_of_atoms": 0.26, "density_g_per_cm3": 5.85, "volume_Å3_per_atom": 13.09, "magnetic_order": "antiferromagnetic", "kind_of_order_is_decided_in_this_method": true, "net_moment_μB_per_formula_unit": 0.0, "formation_energy_with_spin_orbit_eV_per_atom": -1.604, "band_gap_with_spin_orbit_eV": 0.0, "states_at_fermi_level_with_spin_orbit_per_eV_per_atom": 0.15, "dimensions_of_bonding": 3, "is_polar": false, "nearest_neighbours_Å": {"V–O": 1.7, "Ir–O": 1.84}, "neighbours": {"Ir": "6 O (2 at 1.84, 2 at 1.96 and 2 at 1.97 Å) [IrO₆ octahedron]", "V": "4 O (2 at 1.70 and 2 at 1.72 Å) [VO₄ tetrahedron]", "O1": "2 Ir at 1.84 Å (158° apart)", "O2": "1 V at 1.70 Å and 1 Ir at 1.97 Å (V–O–Ir 139°)", "O3": "1 V at 1.72 Å and 1 Ir at 1.96 Å (V–O–Ir 139°)"}, "shortest_distances_of_other_pairs_Å": {"Ir–V": 3.44, "Ir–Ir": 3.61}, "lowest_mixture_of_other_formulas": [{"formula": "V2O5", "space_group": "P4/n", "share_of_atoms": 0.5, "formation_energy_eV_per_atom": -2.478, "structure_is_from": "our own calculations"}, {"formula": "IrO2", "space_group": "P4_2/mnm", "share_of_atoms": 0.429, "formation_energy_eV_per_atom": -0.949, "structure_is_from": "the Materials Project"}, {"formula": "O2", "space_group": "C2/m", "share_of_atoms": 0.071, "formation_energy_eV_per_atom": -0.028, "structure_is_from": "the Materials Project"}], "energy_above_that_mixture_meV_per_atom": 65}, "structure": {"cell": {"a": 7.637, "b": 7.628, "c": 7.215, "beta": 119.27}, "sites": [["Ir", "4a", 0, 0, 0], ["V", "4e", 0, 0.3844, 0.25], ["O", "4e", 0, 0.9535, 0.25], ["O", "8f", 0.0161, 0.2506, 0.4469], ["O", "8f", 0.2065, 0.4809, 0.844]], "relaxed_in": "r²SCAN", "before_relaxation": {"source": "a calculated one from the Alexandria database", "space_group": "C2/c", "cell": {"a": 7.712, "b": 7.959, "c": 7.319, "beta": 118.83}, "sites": [["Ir", "4a", 0, 0, 0], ["V", "4e", 0, 0.374, 0.25], ["O", "4e", 0, 0.9559, 0.25], ["O", "8f", 0.0072, 0.2435, 0.4439], ["O", "8f", 0.2075, 0.4934, 0.8494]]}}, "notes_on_the_results": {"notes": ["The states at the Fermi level are averaged over about 0.1 eV. Its bands overlap so little that this average may be what gives it most of them, so they and the Sommerfeld coefficient are only rough.", "Through its 6 O, Ir shares corners with 2 Ir (Ir–O–Ir 158°) and 4 V. Through its 4 O, V shares corners with 4 Ir.", "The V₂O₅ in the mixture lies 12 meV per atom below a measured form, which is in space group Pmmn (COD 2020756).", "Any gap is under 0.05 eV, as the valence and conduction bands touch or nearly do.", "With spin–orbit coupling it has no gap, as the valence and conduction bands touch. Without it there is none, as they touch.", "The moments vanish in a run with spin–orbit coupling, so the magnetic order that is given may exist only without it."]}, "run_times": {"relaxation_and_ground_state": ["The learned potential PET-OMat, first guess at the structure, which DFT may not use (14 atoms): 9 s on 4 vCPUs (Intel Xeon).", "Our DFT code, r²SCAN single point, 6 runs (14 atoms): from 8 s (144 k-points, light settings) to 50 s (512 k-points) on 4 vCPUs, summing to 1.8 min.", "Our DFT code, r²SCAN single point, 9 runs (spin-polarised): from 7 s (14 atoms, 147 k-points, light settings) to 31 s (14 atoms, 512 k-points) on 16 vCPUs (AMD EPYC), summing to 2.5 min.", "Our DFT code, r²SCAN relaxation (14 atoms, 243 k-points, spin-polarised, 7 steps): 5 s on one H100 GPU.", "Our DFT code, r²SCAN relaxation (14 atoms, 243 k-points, spin-polarised, 8 steps): 2.3 min on 4 vCPUs (Intel Xeon 6975P-C).", "Our DFT code, r²SCAN relaxation (14 atoms, 200 k-points, spin-polarised, 5 steps): 26 s on 16 vCPUs (AMD EPYC).", "Our DFT code, r²SCAN single point with band energies, 3 runs (14 atoms, 512 k-points, spin-polarised): from 31 s (bands at 30 k-points) to 67 s (bands at 580 k-points) on 16 vCPUs (AMD EPYC), summing to 2.3 min.", "Our DFT code, r²SCAN single point with density of states (14 atoms, 100 k-points, 800-point k-mesh for the density of states, spin-polarised): 33 s on 16 vCPUs (AMD EPYC).", "Our DFT code, r²SCAN+SOC single point with density of states, 2 runs (14 atoms, 100 k-points, 800-point k-mesh for the density of states): 4.5 to 5.8 min each on 16 vCPUs (AMD EPYC).", "Our DFT code, r²SCAN+SOC single point with density of states (14 atoms, 100 k-points, 800-point k-mesh for the density of states): 25 s on one H100 GPU.", "Our DFT code, r²SCAN+SOC single point with band energies, 2 runs (14 atoms, 100 k-points): 2.1 min (bands at 16 k-points) and 8.6 min (with a search for the band edges over many further k-points) on 16 vCPUs (AMD EPYC).", "Together these used 7.5 vCPU-hours and 30 s of an H100."]}}